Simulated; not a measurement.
{"formula": "SrCa5Mg2", "space_group": "Immm", "property": "orbital make-up of the electronic states", "method": {"name": "r²SCAN, with Löwdin's projections of the states", "program": "our DFT code", "known_error": "In our tests on 61 crystals, our DFT code and VASP agreed within 0.05 eV on a centre and 1 point on a share nine times in ten, but another choice of orbitals often changes a share by 10 to 60% of itself, and typically moves a centre by 0.1 eV, or by 0.3 for an early metal's d and 0.7 for a metal's p."}, "notes": ["Our DFT code projects the states on free atoms' orbitals, made orthogonal by Löwdin's method, and our own script averages over energy, so counts and shares are approximate."], "caution": "Some of these results are doubtful; see the notes after them.", "values": {"shares_at_the_fermi_level_percent": null}, "structure": {"cell": {"a": 3.968, "b": 11.416, "c": 14.09}, "sites": [["Sr", "2a", 0, 0, 0], ["Ca", "2d", 0.5, 0, 0.5], ["Ca", "8l", 0, 0.2204, 0.361], ["Mg", "4j", 0.5, 0, 0.2437]], "relaxed_in": "r²SCAN", "starting_structure": "a calculated one from the Alexandria database"}, "ground_state": {"method": "r²SCAN", "program": "our DFT code", "energy_above_hull_meV_per_atom": 81, "magnetic_order": "ferromagnetic", "kind_of_order_is_decided_in_this_method": false}, "notes_on_the_results": {"notes": ["This analysis names no shell of its elements.", "A run for this analysis departs from the ground state's: a moment differs by 0.41 μB. So one of the two isn't converged, or they are in different states. For that reason its figures, which follow, don't count as the crystal's values. States at the Fermi level, per eV and per atom of each element: Sr 4d 1.115 and Ca 3d 0.814. So the states there are 13% Sr 4d, 47% Ca 3d and 40% in other orbitals. The d shells of Sr and Ca are wide enough to take in part of their neighbours' states, so their shares can be too high. All the states, of both spins, per eV and atom: 1.073 at the Fermi level. Below it they average 0.985 over 0.3 eV and 0.704 over 1.5 eV, and above it 1.314 and 1.189. Within 1.5 eV of the Fermi level, and averaged over about 0.1 eV, that density is highest (1.57) at +0.80 eV. It is lowest (0.52) at the lower end of that range.", "The remaining notes are on the crystal's structure and ground state.", "The magnetic order is undecided, since no order with opposed spins was tried. DFT often gives a metal weak moments that the real one lacks, so this one's may not be real."]}, "run_times": {"this_property": ["Our DFT code, r²SCAN single point with density of states, 3 runs (8 atoms, 18×18×18 k-mesh for the density of states, spin-polarised): from 12 min (10×10×10 k-mesh) to 18 min (14×14×14 k-mesh) on 16 vCPUs (AMD EPYC), summing to 42 min.", "Our DFT code, r²SCAN single point with density of states (8 atoms, 14×14×14 k-mesh, 18×18×18 k-mesh for the density of states, spin-polarised): 11 min on 32 vCPUs (Intel Xeon).", "Together these used 17 vCPU-hours."]}}